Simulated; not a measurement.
{"formula": "Sr2Au6In", "space_group": "P-3m1", "property": "optical response and colour of a metal", "method": {"name": "r²SCAN", "program": "dft", "known_error": "In our tests on 21 metals, its reflectance near 633 nm missed the measured one by 4 percentage points in the median, but by 19 to 28 in copper, TiN and AuAl₂, and in an earlier test by 38 in VN."}, "notes": ["The spectrum is that of independent particles, without local fields or spin–orbit coupling. The free electrons' damping isn't calculated, but taken as 0.1 eV. The transitions between bands are smeared by 0.1 eV, and their lifetimes, which would smooth peaks and dips, are left out.", "A reflectance is a flat surface's at normal incidence, and the colour is that of its mirror reflection in daylight. They and ε are means over polarisations. The film is free-standing and has that mean ε, and the sunlight is AM1.5G. The sphere is far smaller than the wavelength, and a value for a range is a mean over photon energy.", "r²SCAN puts the filled d bands of Au too high, so any transitions from them begin too low, in a true metal by some tenths of an eV.", "The lowest plasmon is taken as the first energy at which ε₁ rises through zero with an ε₂ under 2, or under 5 if that zero is sharp."], "values": {"unscreened_plasma_energy_of_free_electrons_eV": 4.85, "least_unscreened_plasma_energy_over_polarisations_eV": 3.65, "polarisation_of_plasmon_and_onset": "across c", "lowest_plasmon_eV": null, "interband_onset_eV": null, "reflectance_percent": {"450 nm": 61, "550 nm": 69, "633 nm": 69, "650 nm": 69}, "permittivity_at_633_nm": {"ε1": -13, "ε2": 16}, "interband_ε2": {"0.5 eV": 60, "0.75 eV": 51, "1 eV": 38, "1.25 eV": 30, "1.5 eV": 22, "2 eV": 15, "3 eV": 5.7, "5 eV": 5.2}, "plasmonic_quality_−ε1/ε2_at_633_nm": 0.78, "colour_CIELAB": {"L*": 86, "a*": -3, "b*": 6, "C*": 7}, "sunlight_absorbed_by_an_opaque_piece_percent": 31, "daylight_through_a_10_nm_film_percent": 30, "width_of_hyperbolic_range_eV": 0.0, "absorption_of_a_small_sphere_in_water_um2_per_um3": {"400 to 700 nm": 26, "700 to 1350 nm": 4.5}, "mean_interband_ε2_from_800_to_2500_nm": 39}, "structure": {"cell": {"a": 6.367, "c": 5.849}, "sites": [["Sr", "2d", "1/3", "2/3", 0.1653], ["Au", "6i", 0.1844, 0.8156, 0.6736], ["In", "1a", 0, 0, 0]], "relaxed_in": "r²SCAN", "starting_structure": "a calculated one from the Alexandria database"}, "ground_state": {"method": "r²SCAN", "program": "dft", "energy_above_hull_meV_per_atom": 21, "magnetic_order": "none"}, "notes_on_the_results": {"notes": ["The free electrons' plasma energy is 4.85 eV (5.3 across c and 3.7 along c). The plasmon is given for light polarised across c, where the crystal conducts best. That polarisation's ε₁ first rises through zero at 7.45 eV, but with an ε₂ of 2.2 that is too damped to count as a plasmon. With such a loss a zero counts only if its width is under a fifth of its energy, and this one's width is 3.19 eV. That polarisation has no plasmon up to 23 eV.", "Up to 8 eV, the mean ε₂ of the transitions between bands has a local peak of 5.3 at 4.9 eV. For light polarised across c, the ε₂ of the transitions between bands is already over 1 at 0.3 eV, the lowest energy that is looked at, so no onset is given.", "At 633 nm, depending on the polarisation, it reflects 70% across c and 66% along c, a contrast of 4 points.", "Between 0.5 and 5 eV, a small sphere of it in water absorbs with its most prominent peak at 3.52 eV, where its cross-section for each volume is 76 μm² per μm³ and ε is −2.9 + 4.3i for the polarisation that absorbs most. The sphere's plasmon needs ε₁ near −3.5 and a small ε₂.", "From 3.63 eV to 5.41 eV, ε₁ is negative for one polarisation and positive for another, and that is the widest of several such stretches. But to count as hyperbolic it has to be larger in size than ε₂ in both, and no such range is 0.05 eV wide. Within that stretch it comes nearest at 4.44 eV, where ε is −1.1 + 4.7i across c and 2.3 + 5.0i along c."]}, "run_times": {"this_property": ["r²SCAN single point with independent-particle optics (9 atoms, 384 k-points, 143 bands, k·p interpolation between the k-points): 90 s on 4 vCPUs (AMD EPYC)."]}}